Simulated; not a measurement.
{"formula": "Ga3AlSb4", "space_group": "P-43m", "property": "Pockels effect", "method": {"name": "r²SCAN perturbation theory for χ⁽²⁾, the Raman tensors and the Born charges, and r²SCAN+rVV10 finite displacements for the vibrations at Γ, in a clamped cell at 0 K and at low optical frequency", "program": "The DFT code, with our own scripts for combining those by Veithen, Gonze and Ghosez's formula", "known_error": "In our tests on three crystals whose gaps in r²SCAN are under 1.5 eV, CdSe's r was 0.9 times the measured one, GaAs's 1.4 times, and CuCl's had the wrong sign."}, "notes": ["r is in Voigt's notation, with x, y and z along a, b and c. Symmetry gives the entries that aren't listed, and all change sign in the inverted crystal.", "Each largest value is over all polarisations of the light and directions of the field. The field's sense, which isn't given, is the one that makes r positive, and its parts' signs follow that.", "A field E changes the refractive index n by −n³rE/2.", "A direction in square brackets is a lattice vector's.", "The values leave out spin–orbit coupling.", "The remaining notes are on the crystal's structure and ground state.", "Without spin–orbit coupling, a narrow gap in r²SCAN+rVV10 of a compound of Sb, Te, Hg or Tl can be too wide as well as too narrow.", "With spin–orbit coupling a gap in r²SCAN+rVV10 is usually too narrow, so it needn't be nearer the real one than the gap without."], "values": {"largest_r_pm_per_V": 4.64, "largest_n3r_pm_per_V": 234, "largest_n3r_over_the_permittivity_along_the_field_pm_per_V": 15.8, "of_the_largest_r": {"light_polarised": "along [111]", "field": "along [111]", "electrons_part_pm_per_V": 5.73, "ions_part_pm_per_V": -1.09, "clamped_permittivity_along_the_field": 14.8, "vibrations_that_give_most": [{"frequency_cm-1": 220, "part_pm_per_V": -0.86, "kinetic_energy": "69% on Ga and 30% on Sb"}, {"frequency_cm-1": 320, "part_pm_per_V": -0.25, "kinetic_energy": "86% on Al and 12% on Sb"}]}, "r_pm_per_V": {"r41": -4.02}, "electrons_parts_pm_per_V": {"r41": -4.96}, "ions_parts_pm_per_V": {"r41": 0.94}, "refractive_index": 3.694}, "structure": {"cell": {"a": 6.119}, "sites": [["Ga", "3c", 0, 0.5, 0.5], ["Al", "1a", 0, 0, 0], ["Sb", "4e", 0.2507, 0.2507, 0.2507]], "relaxed_in": "r²SCAN+rVV10", "starting_structure": "an ordered model of a disordered alloy, made by putting other elements into a structure from the Materials Project or the Crystallography Open Database and relaxing it with the learned potential PET-OMat"}, "ground_state": {"method": "r²SCAN+rVV10", "program": "dft", "energy_above_hull_meV_per_atom": 2, "magnetic_order": "none"}, "notes_on_the_results": {"notes": ["The electrons' response keeps r²SCAN's own gap, which is about 0.7 eV on its k-mesh, though a mesh can miss the band edges. The cell is clamped, as above its acoustic resonances, so the part that a piezoelectric strain adds is left out.", "The product n³r is largest for about the same light and field as r.", "The ratio of n³r to the clamped permittivity along the field is largest for about the same light and field as r."]}, "run_times": {"this_property": ["r²SCAN DFPT Raman tensors and χ⁽²⁾ with their ground state (8 atoms, 4×4×4 k-mesh, 9×9×9 k-mesh for the density and further k-points of its own for the field's response): 2.4 min on 16 vCPUs (AMD EPYC).", "r²SCAN+rVV10 finite-difference Γ-point phonons with their ground state (8 atoms, 256 k-points): 52 s on 16 vCPUs (AMD EPYC).", "r²SCAN DFPT permittivity and Born charges with their ground state (8 atoms, 256 k-points, 256-point k-mesh for the density and further k-points of its own for the field's response): 25 s on 16 vCPUs (AMD EPYC).", "Together these used 59 vCPU-minutes."]}}